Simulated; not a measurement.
{"formula": "Ba2Ag2Se3", "space_group": "C2/m", "property": "spin–orbit splittings at the band edges", "method": {"name": "r²SCAN with spin–orbit coupling", "program": "dft", "known_error": "In our tests on 11 semiconductors with no atom heavier than tellurium, r²SCAN's split-off energies were typically 5% under the measured ones (in Carrier and Wei, arXiv:cond-mat/0403409), while its gaps are usually too narrow, and its spin splittings have had only one test against measurement (Sakano et al., arXiv:1205.3005)."}, "notes": ["The bands, and so the gap, were made self-consistent with spin–orbit coupling, with no atom moved.", "The crystal has an inversion, which with time reversal keeps every level twofold, so no band's spins are split.", "The remaining notes are on the crystal's structure and ground state.", "r²SCAN+rVV10 puts Cu's and Ag's filled d levels too high, so such a compound's gap is typically 0.6 to 1.1 eV too narrow, and can close."], "caution": "Some of these results are doubtful; see the notes after them.", "values": {"r²SCAN_gap_without_the_coupling_eV": 1.6, "r²SCAN_gap_with_the_coupling_eV": 1.56, "valence_top_at": "Γ", "conduction_bottom_at": "Γ", "valence_spin_splitting_meV": 0, "valence_spin_splitting_coefficient_α_eV_Å": 0, "conduction_spin_splitting_meV": 0, "conduction_spin_splitting_coefficient_α_eV_Å": 0}, "structure": {"cell": {"a": 16.231, "b": 4.383, "c": 12.949, "beta": 121.57}, "sites": [["Ag", "4i", 0.0391, 0, 0.3316], ["Ag", "4i", 0.4132, 0, 0.3312], ["Ba", "4i", 0.2637, 0, 0.6593], ["Ba", "4i", 0.4007, 0, 0.0452], ["Se", "4i", 0.0861, 0, 0.1593], ["Se", "4i", 0.1644, 0, 0.8208], ["Se", "4i", 0.387, 0, 0.5233]], "relaxed_in": "r²SCAN+rVV10", "starting_structure": "a calculated one from the Alexandria database"}, "ground_state": {"method": "r²SCAN+rVV10", "program": "dft", "energy_above_hull_meV_per_atom": 24, "magnetic_order": "none"}, "notes_on_the_results": {"notes": ["Without the coupling, the valence edge at Γ has three levels within 333 meV. With it, the second pair of levels there lies 172 meV lower than the first, and the third 435 meV lower. The closest fit to one threefold level has a split-off energy of 250 meV. That doesn't count as a value, since levels so far apart may be unrelated, and fit by chance.", "Without the coupling, the conduction edge isn't a threefold level that lies clear of the other bands, so it gets no split-off energy."]}, "run_times": {"this_property": ["r²SCAN single point (14 atoms, 36 k-points): 11 s on 4 vCPUs (AMD EPYC).", "r²SCAN single point (14 atoms, 108 k-points): 11 s on 16 vCPUs (AMD EPYC).", "r²SCAN single point with band energies (14 atoms, 36 k-points, bands at 63 k-points): 16 s on 16 vCPUs (AMD EPYC).", "r²SCAN single point with band energies (14 atoms, 36 k-points, bands at 5 k-points): 12 s on 4 vCPUs (AMD EPYC).", "r²SCAN+SOC single point with band energies (14 atoms, 36 k-points, with a search for the band edges over many further k-points): 28 s on 16 vCPUs (AMD EPYC).", "Together these used 16 vCPU-minutes."]}}